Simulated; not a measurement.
{"formula": "YScAu4Zn2", "space_group": "R-3m", "property": "relaxed structure and formation energy", "method": {"name": "r²SCAN", "program": "our DFT code", "known_error": "On alloys and other crystals with few anions or none in our tests, it missed measured formation enthalpies by 0.05 eV per atom and volumes by 1.5% on average. Its competing phases and elements may have used any of our builds. Put on one zero, their energies agreed within 0.13 meV per atom in nine of ten, but about one magnetic run in fifty ended in another state."}, "notes": ["The values with spin–orbit coupling rest on a further run, with no atom moved. All the others leave it out. In our tests on six compounds, our DFT code and VASP differed by 0.01 eV per atom on average in the coupling's effect on the formation energy.", "The hull is built from a list of measured and predicted phases of these elements, in the same method. Most of those were relaxed by a learned potential and then loosely by DFT, which in a few left the potential's cell as it was.", "In our tests the cohesive energies of 22 transition metals missed by 0.4 eV per atom on average, and a compound carries its elements' errors in proportion.", "The states at the Fermi level are averaged over about 0.1 eV.", "A label such as Au1 counts that element's sites, in the structure's order.", "Our list of phases has no other structure of this formula, so none was compared."], "structure": {"cell": {"a": 4.555, "c": 24.897}, "sites": [["Y", "3a", 0, 0, 0], ["Sc", "3b", 0, 0, 0.5], ["Au", "6c", 0, 0, 0.1226], ["Au", "6c", 0, 0, 0.3891], ["Zn", "6c", 0, 0, 0.2434]], "relaxed_in": "r²SCAN", "before_relaxation": {"source": "a calculated one from the Alexandria database", "space_group": "R-3m", "cell": {"a": 4.742, "c": 23.368}, "sites": [["Y", "3a", 0, 0, 0], ["Sc", "3b", 0, 0, 0.5], ["Au", "6c", 0, 0, 0.1304], ["Au", "6c", 0, 0, 0.3811], ["Zn", "6c", 0, 0, 0.2499]]}}, "values": {"formation_energy_eV_per_atom": -0.654, "energy_above_hull_meV_per_atom": 58, "cohesive_energy_eV_per_atom": 3.75, "band_gap_eV": 0.0, "states_at_fermi_level_per_eV_per_atom": 0.44, "unenhanced_sommerfeld_coefficient_mJ_per_K2_per_mol_of_atoms": 1.04, "density_g_per_cm3": 11.72, "volume_Å3_per_atom": 18.64, "magnetic_order": "none", "formation_energy_with_spin_orbit_eV_per_atom": -0.672, "band_gap_with_spin_orbit_eV": 0.0, "states_at_fermi_level_with_spin_orbit_per_eV_per_atom": 0.42, "dimensions_of_bonding": 3, "is_polar": false, "nearest_neighbours_Å": {"Au–Zn": 2.75, "Sc–Au": 2.76, "Y–Au": 2.97}, "neighbours": {"Y": "8 Au (6 at 2.97 and 2 at 3.05 Å) and 6 Zn at 3.45 Å", "Sc": "8 Au (2 at 2.76 and 6 at 2.85 Å) and 6 Zn at 3.25 Å", "Au1": "4 Zn (3 at 2.75 and 1 at 3.01 Å), 3 Sc at 2.85 Å, 1 Y at 3.05 Å and 3 Au at 3.11 Å", "Au2": "1 Sc at 2.76 Å, 3 Zn at 2.76 Å, 3 Y at 2.97 Å and 3 Au at 3.11 Å", "Zn": "7 Au (3 at 2.75, 3 at 2.76 and 1 at 3.01 Å), 3 Sc at 3.25 Å and 3 Y at 3.45 Å"}, "lowest_mixture_of_other_formulas": [{"formula": "YAu2Zn3", "space_group": "P6/mmm", "share_of_atoms": 0.5, "formation_energy_eV_per_atom": -0.538, "structure_is_from": "OQMD"}, {"formula": "ScAu2", "space_group": "I4/mmm", "share_of_atoms": 0.375, "formation_energy_eV_per_atom": -0.874, "structure_is_from": "the Materials Project"}, {"formula": "YAu2", "space_group": "I4/mmm", "share_of_atoms": 0.125, "formation_energy_eV_per_atom": -0.919, "structure_is_from": "the Materials Project"}], "energy_above_that_mixture_meV_per_atom": 58}, "notes_on_the_results": {"notes": ["DFT reaches this structure both by itself and after a learned potential has taken the relaxation's first steps. No distortion of lower symmetry was looked for, except any that an order of spins or orbitals brings, so the crystal may be unstable against one.", "The formation energy is relative to hcp Y (ferromagnetic in r²SCAN, unlike the real metal; the moments lower that metal by about 40 meV per Y atom), hcp Sc (ferromagnetic in r²SCAN, unlike the real metal; the moments lower that metal by about 40 meV per Sc atom), fcc Au and hcp Zn.", "No lower state came from starting with parallel or opposed spins."]}, "run_times": {"relaxation_and_ground_state": ["The learned potential PET-MAD, first guess at the structure, which DFT may not use (8 atoms): 11 s on 4 vCPUs (AMD EPYC).", "Our DFT code, r²SCAN single point, 8 runs: from 8 s (8 atoms, 256 k-points, light settings) to 28 s (16 atoms, 128 k-points, spin-polarised, light settings) on 4 vCPUs (AMD EPYC), summing to 1.8 min.", "Our DFT code, r²SCAN single point, 2 runs (16 atoms, 128 k-points, spin-polarised, light settings): 15 to 17 s each on 16 vCPUs (AMD EPYC).", "Our DFT code, r²SCAN relaxation, 3 runs (8 atoms): from 7 s (108 k-points, 2 steps) to 19 s (256 k-points, 5 steps) on 4 vCPUs (AMD EPYC), summing to 44 s.", "Our DFT code, r²SCAN single point with band energies (8 atoms, 338 k-points, bands at 180 k-points): 8 s on 16 vCPUs (AMD EPYC).", "Our DFT code, r²SCAN single point with density of states (8 atoms, 196 k-points, 1,568-point k-mesh for the density of states): 13 s on 4 vCPUs (AMD EPYC).", "Our DFT code, r²SCAN+SOC single point with density of states (8 atoms, 196 k-points, 1,568-point k-mesh for the density of states): 31 s on 16 vCPUs (AMD EPYC).", "Together these used 31 vCPU-minutes."]}}